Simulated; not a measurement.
{"formula": "Sr3FeRhO7", "space_group": "I4mm", "property": "electric field gradients and quadrupole couplings", "method": {"name": "r²SCAN+U (U = 2.5 eV on Fe)", "program": "dft", "known_error": "In our tests on 74 crystals, none a known magnet or with a U, 83 quadrupole couplings lay typically 10% from the measured ones, but small ones can be far off, and in four salts with nearly degenerate d orbitals Fe's Mössbauer splittings were mostly 1.6 to 3 times too large."}, "notes": ["The gradients are for atoms at rest. Vzz is the tensor's principal value of largest size. A coupling is the size of eQVzz/h, for the isotope's tabulated quadrupole moment Q (Stone, IAEA, INDC(NDS)-0833, 2021). A site's number counts its element's sites in the structure's order.", "The gradients are those of the magnetic state, whose order, uneven filling of the orbitals or slight distortion can give a site a gradient or an asymmetry that the structure's symmetry forbids. Where it makes a site's atoms differ, the largest is given. An NQR line leaves out the hyperfine field of that order, which would split it.", "The remaining notes are on the crystal's structure and ground state.", "r²SCAN+U can choose the wrong magnetic order, or give one to a crystal that really has none."], "caution": "Some of these results are doubtful; see the notes after them.", "values": {"sites": {"Sr1": {"Vzz_1e21_V_per_m2": -2.11, "asymmetry": 0.0, "isotope": "87Sr", "quadrupole_coupling_size_MHz": 15.6, "highest_NQR_line_MHz": 2.59}, "Sr2": {"Vzz_1e21_V_per_m2": 2.36, "asymmetry": 0.0, "isotope": "87Sr", "quadrupole_coupling_size_MHz": 17.4, "highest_NQR_line_MHz": 2.9}, "Sr3": {"Vzz_1e21_V_per_m2": -3.59, "asymmetry": 0.0, "isotope": "87Sr", "quadrupole_coupling_size_MHz": 26.5, "highest_NQR_line_MHz": 4.42}, "Fe": {"Vzz_1e21_V_per_m2": -0.81, "asymmetry": 0.0}, "Rh": {"Vzz_1e21_V_per_m2": -6.95, "asymmetry": 0.0}, "O1": {"Vzz_1e21_V_per_m2": 4.58, "asymmetry": 0.0, "Vzz_axis": "along c (towards a neighbouring Fe)", "isotope": "17O", "quadrupole_coupling_size_MHz": 2.84, "highest_NQR_line_MHz": 0.851}, "O2": {"Vzz_1e21_V_per_m2": 12.8, "asymmetry": 0.0, "Vzz_axis": "along c (along its bonds to Fe and Rh)", "isotope": "17O", "quadrupole_coupling_size_MHz": 7.95, "highest_NQR_line_MHz": 2.38}, "O3": {"Vzz_1e21_V_per_m2": 9.99, "asymmetry": 0.0, "Vzz_axis": "along c (towards a neighbouring Rh)", "isotope": "17O", "quadrupole_coupling_size_MHz": 6.18, "highest_NQR_line_MHz": 1.85}, "O4": {"Vzz_1e21_V_per_m2": 10.7, "asymmetry": 0.04, "Vzz_axis": "at right angles to c (towards a neighbouring Fe)", "isotope": "17O", "quadrupole_coupling_size_MHz": 6.61, "highest_NQR_line_MHz": 1.98}, "O5": {"Vzz_1e21_V_per_m2": 13.3, "asymmetry": 0.02, "Vzz_axis": "at right angles to c (towards a neighbouring Rh)", "isotope": "17O", "quadrupole_coupling_size_MHz": 8.25, "highest_NQR_line_MHz": 2.47}}}, "structure": {"cell": {"a": 3.863, "c": 20.643}, "sites": [["Sr", "2a", 0, 0, 0], ["Sr", "2a", 0, 0, 0.1782], ["Sr", "2a", 0, 0, 0.3703], ["Fe", "2a", 0, 0, 0.5841], ["Rh", "2a", 0, 0, 0.7803], ["O", "2a", 0, 0, 0.4884], ["O", "2a", 0, 0, 0.6839], ["O", "2a", 0, 0, 0.8792], ["O", "4b", 0, 0.5, 0.0871], ["O", "4b", 0, 0.5, 0.2811]], "relaxed_in": "r²SCAN+U (U = 2.5 eV on Fe)", "starting_structure": "a calculated one, made by putting other elements into a structure from the Materials Project or the Crystallography Open Database and relaxing it with the learned potential PET-OMat"}, "ground_state": {"method": "r²SCAN+U", "program": "dft", "energy_above_hull_meV_per_atom": 21, "magnetic_order": "antiferromagnetic", "kind_of_order_is_decided_in_this_method": false}, "notes_on_the_results": {"notes": ["By Löwdin's projections, O2's p orbital along the axis of Vzz holds 1.47 electrons, and the two across it 1.76 each on average; O4's p orbital along the axis of Vzz holds 1.53 electrons, and the two across it 1.75 each on average; O5's p orbital along the axis of Vzz holds 1.43 electrons, and the two across it 1.73 each on average. These counts move charge from anions to cations, so they compare only between sites with like neighbours, and to about 0.03 electron. In our tests such counts followed large changes of a gradient, but not always those of about 10%.", "At Sr1, Sr2, Sr3, Fe and Rh, a coarser mesh of k-points may change the gradient by up to a quarter, or by 0.04 × 10²¹ V/m² where it is small.", "The remaining notes are on the crystal's structure and ground state.", "The magnetic order is undecided, since the lowest states are too close to rank with confidence.", "The electrons with a U may settle in several states, and this is the lowest that a search found in this cell.", "The crystal comes out as a metal with its U, which suits insulators: a U favours moments, and an order of charges or orbitals that would open a gap can be missed.", "The ground state leaves out spin–orbit coupling, which is strong on Rh, and can change or remove the moments, and with them the order and any gap."]}, "run_times": {"this_property": ["r²SCAN+U single point with electric field gradients, 2 runs (24 atoms, spin-polarised): 51 s (324 k-points) and 95 s (576 k-points) on 16 vCPUs (AMD EPYC).", "r²SCAN+U single point (24 atoms, 392 k-points, spin-polarised): 1.8 min on 16 vCPUs (AMD EPYC).", "Together these used 67 vCPU-minutes."]}}